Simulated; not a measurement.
{"formula": "Na2PbPuSe4", "space_group": "P2/m", "property": "Bader charges", "method": {"name": "r²SCAN+rVV10, with Bader's analysis of the density", "program": "our DFT code", "known_error": "In our tests on over 100 crystals, our DFT code's and VASP's mean charges of an element differed by 0.01 e in the median, and by about 0.3 e at most, in perchlorates, where our DFT code's match a calculation with all the electrons."}, "notes": ["Sites are numbered by element in the order of the structure's list, and are given only where an element's atoms differ by 0.05 e or more.", "A Bader charge is not an oxidation state: in a salt it's usually smaller, and in an alloy it also counts how the atoms share the space.", "Our own script averages the atoms' charges, and gives any maximum of the density on a bond between two like atoms of a non-metal or metalloid to those atoms.", "The values leave out spin–orbit coupling.", "The remaining notes are on the crystal's structure and ground state.", "A partly filled 5f shell has several states in r²SCAN, and a calculation can end in one that is up to 0.1 eV per atom above the lowest, with another gap and another ranking of the magnetic orders.", "r²SCAN puts the filled 5f levels of plutonium too high and the empty ones too low, so the real gap may be much wider than r²SCAN's.", "r²SCAN+rVV10 can choose the wrong magnetic order, or give one to a crystal that really has none."], "caution": "The crystal's structure or ground state is in some doubt; see the notes after the results.", "structure": {"cell": {"a": 7.208, "b": 4.233, "c": 7.402, "beta": 109.41}, "sites": [["Na", "1a", 0, 0, 0], ["Na", "1f", 0, 0.5, 0.5], ["Pb", "1e", 0.5, 0.5, 0], ["Pu", "1g", 0.5, 0, 0.5], ["Se", "2m", 0.2613, 0, 0.7309], ["Se", "2n", 0.2664, 0.5, 0.2709]], "relaxed_in": "r²SCAN+rVV10", "starting_structure": "a calculated one from the Alexandria database"}, "values": {"mean_charges_e": {"Na": 0.86, "Pb": 0.95, "Pu": 1.82, "Se": -1.12}, "charges_of_unlike_sites_e": {"Se1": -1.09, "Se2": -1.16}, "mean_basin_volumes_Å3": {"Na": 9.9, "Pb": 24.9, "Pu": 20.4, "Se": 37.0}}, "ground_state": {"method": "r²SCAN+rVV10", "program": "our DFT code", "energy_above_hull_meV_per_atom": 14, "magnetic_order": "antiferromagnetic"}, "notes_on_the_results": {"notes": ["The remaining notes are on the crystal's structure and ground state.", "The ground state's moments on plutonium are the spins alone, without the orbital moments that spin–orbit coupling brings. The real moments on plutonium, and their order, may be quite different, or they may vanish."]}, "run_times": {"this_property": ["Our DFT code, r²SCAN+rVV10 single point with Bader charges (16 atoms, 105 k-points, spin-polarised): 2.4 min on 16 vCPUs (AMD EPYC)."]}}